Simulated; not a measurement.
{"formula": "CePdCd", "space_group": "P-62m", "property": "a calculation that gave no result", "of": {"calculation": "magnetocrystalline anisotropy", "settings": {"functional": "r2SCAN", "self-consistent": false}}, "method": {"name": "magnetocrystalline anisotropy, for the crystal as relaxed in r²SCAN", "program": "dft"}, "notes": ["The remaining notes are on the crystal's structure and ground state.", "r²SCAN leaves the 4f electron of trivalent Ce at the Fermi level, which can make an insulator a metal. A partly filled 4f shell has several states in r²SCAN, and a calculation can end in one that is up to 0.1 eV per atom above the lowest.", "r²SCAN can give a metal moments that are too large, or that the real one lacks, and can choose the wrong order."], "caution": "The crystal's structure or ground state is in some doubt; see the notes after the results.", "structure": {"cell": {"a": 7.72, "c": 4.055}, "sites": [["Ce", "3f", 0.4099, 0, 0], ["Pd", "1a", 0, 0, 0], ["Pd", "2d", "1/3", "2/3", 0.5], ["Cd", "3g", 0.7522, 0, 0.5]], "relaxed_in": "r²SCAN", "starting_structure": "a calculated one from the Materials Project"}, "ground_state": {"method": "r²SCAN", "program": "dft", "energy_above_hull_meV_per_atom": 0, "magnetic_order": "ferromagnetic", "kind_of_order_is_decided_in_this_method": false}, "notes_on_the_results": {"notes": ["The anisotropy is not settled, since the spins' response to spin–orbit coupling could not be solved.", "The remaining notes are on the crystal's structure and ground state.", "The magnetic order is undecided, since the lowest states are too close to rank with confidence."]}, "run_times": {"this_calculation": ["r²SCAN single point with force-theorem magnetic anisotropy, stopped by an error (18 atoms, 120 k-points, spin-polarised): 43 min on 16 vCPUs (AMD EPYC)."]}}